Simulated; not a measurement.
{"formula": "BaIrAl", "space_group": "Pnma", "property": "relaxed structure and formation energy", "method": {"name": "r²SCAN", "program": "our DFT code", "known_error": "On alloys and other crystals with few anions or none in our tests, it missed measured formation enthalpies by 0.05 eV per atom and volumes by 1.5% on average. Its competing phases and elements may have used any of our builds. Put on one zero, their energies agreed within 0.13 meV per atom in nine of ten, but about one magnetic run in fifty ended in another state."}, "notes": ["The values with spin–orbit coupling rest on a further run, with no atom moved. All the others leave it out. In our tests on six compounds, our DFT code and VASP differed by 0.01 eV per atom on average in the coupling's effect on the formation energy.", "The hull is built from a list of measured and predicted phases of these elements, in the same method. Most of those were relaxed by a learned potential and then loosely by DFT, which in a few left the potential's cell as it was.", "In our tests the cohesive energies of 22 transition metals missed by 0.4 eV per atom on average, and a compound carries its elements' errors in proportion.", "The states at the Fermi level are averaged over about 0.1 eV.", "The formation energy is relative to bcc Ba, fcc Ir and fcc Al.", "Our list of phases has no other structure of this formula, so none was compared."], "caution": "Some of these results are doubtful; see the notes after them.", "structure": {"cell": {"a": 7.618, "b": 4.195, "c": 9.731}, "sites": [["Ba", "4c", 0.0309, 0.25, 0.1812], ["Ir", "4c", 0.3018, 0.25, 0.9172], ["Al", "4c", 0.1157, 0.25, 0.5297]], "relaxed_in": "r²SCAN", "before_relaxation": {"source": "a guess, made by putting other elements into a known structure and scaling its cell", "space_group": "Pnma", "cell": {"a": 7.671, "b": 4.697, "c": 7.893}, "sites": [["Ba", "4c", 0.0072, 0.25, 0.1878], ["Ir", "4c", 0.3122, 0.25, 0.9105], ["Al", "4c", 0.1748, 0.25, 0.5907]]}}, "values": {"formation_energy_eV_per_atom": -0.492, "energy_above_hull_meV_per_atom": 200, "cohesive_energy_eV_per_atom": 4.74, "band_gap_eV": 0.0, "states_at_fermi_level_per_eV_per_atom": 0.48, "unenhanced_sommerfeld_coefficient_mJ_per_K2_per_mol_of_atoms": 1.13, "density_g_per_cm3": 7.61, "volume_Å3_per_atom": 25.92, "magnetic_order": "none", "formation_energy_with_spin_orbit_eV_per_atom": -0.463, "band_gap_with_spin_orbit_eV": 0.0, "states_at_fermi_level_with_spin_orbit_per_eV_per_atom": 0.5, "dimensions_of_bonding": 3, "is_polar": false, "nearest_neighbours_Å": {"Ir–Al": 2.45, "Ba–Ir": 3.3}, "neighbours": {"Ba": "5 Ir (1 at 3.30, 2 at 3.36 and 2 at 3.43 Å), 6 Al at 3.45 to 3.77 Å and 6 Ba (2 at 4.04, 2 at 4.13 and 2 at 4.20 Å)", "Ir": "3 Al at 2.45 Å and 5 Ba (1 at 3.30, 2 at 3.36 and 2 at 3.43 Å)", "Al": "3 Ir at 2.45 Å, 2 Al at 2.80 Å and 6 Ba at 3.45 to 3.77 Å"}, "lowest_mixture_of_other_formulas": [{"formula": "IrAl", "space_group": "Pm-3m", "share_of_atoms": 0.667, "formation_energy_eV_per_atom": -1.037, "structure_is_from": "the Materials Project"}, {"formula": "Ba", "share_of_atoms": 0.333}], "energy_above_that_mixture_meV_per_atom": 200}, "notes_on_the_results": {"notes": ["DFT reaches this structure both by itself and after a learned potential has taken the relaxation's first steps. No distortion of lower symmetry was looked for, except any that an order of spins or orbitals brings, so the crystal may be unstable against one.", "The crystal's relaxation moved far from the starting structure.", "No lower state came from starting with parallel or opposed spins."]}, "run_times": {"relaxation_and_ground_state": ["The learned potential PET-MAD, first guess at the structure, which DFT may not use (12 atoms): 20 s on 4 vCPUs (AMD EPYC).", "Our DFT code, r²SCAN single point, 9 runs (12 atoms): from 12 s (120 k-points, light settings) to 35 s (120 k-points, spin-polarised, light settings) on 4 vCPUs (AMD EPYC), summing to 3.2 min.", "Our DFT code, r²SCAN single point, 4 runs: from 6 s (12 atoms, 280 k-points) to 19 s (24 atoms, 72 k-points, spin-polarised, light settings) on 16 vCPUs (AMD EPYC), summing to 48 s.", "Our DFT code, r²SCAN relaxation, 2 runs (12 atoms): 9 s (60 k-points, 3 steps) and 12 s (126 k-points, 5 steps) on 16 vCPUs (AMD EPYC).", "Our DFT code, r²SCAN relaxation (12 atoms, 54 k-points, 11 steps): 32 s on 4 vCPUs (AMD EPYC).", "Our DFT code, r²SCAN single point with band energies (12 atoms, 144 k-points, bands at 156 k-points): 13 s on 16 vCPUs (AMD EPYC).", "Our DFT code, r²SCAN single point with density of states (12 atoms, 72 k-points, 576-point k-mesh for the density of states): 13 s on 16 vCPUs (AMD EPYC).", "Our DFT code, r²SCAN+SOC single point with density of states (12 atoms, 72 k-points, 576-point k-mesh for the density of states): 38 s on 16 vCPUs (AMD EPYC).", "Together these used 52 vCPU-minutes."]}}